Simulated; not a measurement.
{"film": "amorphous InGaZnO₄", "defect": "one added H", "series": "Added H atoms in amorphous InGaZnO₄, from site to site", "method": "Plane-wave PAW DFT in our DFT code, at the one k-point (¼, ¼, ¼) and at the film's own fixed lattice. r²SCAN found the structures, with the middle of a smooth cutoff at 330 eV in the searches and then at 540 eV. HSE06, DD-PBE0 and HISS are single points at those structures, at 510 eV. DD-PBE0 has 1/ε∞ = 0.276 of exact exchange, by the film's calculated ε∞, and HISS is a double range-separated hybrid. An even number of electrons was relaxed without spin, and then tested for a lower magnetic state in r²SCAN, but in the hybrids only at saddles with a narrow gap. \"HSE06, relaxed\" is no single point, but has each structure converged again in HSE06. At each charge DFT relaxed starting structures about the site, and for a full shell that stayed there a learned potential proposed more. The lowest form at the site was taken, which needn't be the lowest in the cell. Where hops were searched, it then settled, step by step, into any lower minimum that it reaches with its electrons kept, either over less than 0.2 eV or, if that minimum is no hop away, by a way no higher than its lowest hop. Values are for the settled form unless they say otherwise. H was searched throughout one sphere, of radius 3.5 Å about an O, so its forms lie at different places. At +1 it's a hydroxyl. At −1 it was searched as H⁻ on metal, and separately as a hydroxyl beside two electrons that metals trap within 4.2 Å of the H, and a level takes the lower of those in each method unless it says otherwise. That second search mostly began by drawing two metals together as the O between them made way. It had no learned potential, hops or settling, so how fast its form arises is unknown, and charge 0 wasn't started from it. A hop moves an O or H by over 1.5 Å to another site, or changes what an H is bonded to. It keeps any trapped electrons at every minimum and saddle on its way, and in r²SCAN has a barrier back of at least 0.15 eV. Its barrier is r²SCAN's highest saddle over the start, with no zero-point energy or correction for images. Where it has several, those within 0.1 eV of that one were tested too, and some lower ones, as where its prefactor is large. Its rate adds the waiting time over any of them that lengthens the wait by a quarter or more in some method. An untested one may still be the slowest. A rate is along that one way, and counts no time in any minimum but the start. A hop's end may fall further. A single hop may be undone, so these aren't the activation energies of diffusion. Climbing-image nudged elastic bands (NEBs) ran towards the likeliest neighbouring minima. A saddle was sought at each hump, and any that converged was relaxed down both sides, until saddles, or NEBs with no hump, joined the two ends, or a few rounds had run. The lowest hops found are given, with each sort of end in turn. Rates are from harmonic transition-state theory with quantum modes and no thermal expansion, times Skodje and Truhlar's tunnelling factor for a parabolic barrier. A prefactor is one saddle's rate divided by exp(−barrier/kT), so it includes the zero-point energy, which the barrier leaves out. Every method's rate has r²SCAN's prefactor, in which any other mode within 15 cm⁻¹ of zero counts as 15. The modes are the whole cell's, at the lower cutoff. Structures and charges are r²SCAN's. In, Ga and Zn count as bonded to O within 2.65, 2.35 and 2.5 Å, and to H within 2.45, 2.2 and 2.25. A bond to O is broken or made if it passes that by 0.15 Å on both sides. Coordinates are in Å from the O, the vacant site, the H or the middle of two H.", "film's_making": "The film is modelled by 8 cubic, periodic and stoichiometric cells of 168 atoms, with no surface and no hydrogen of their own. A learned potential cooled each from a melt, at 10 K/ps from 1,900 to 700 K, at no pressure. r²SCAN relaxed the cells to zero pressure, though a cube keeps a shear stress of about 1 GPa, and aged them: it put a vacancy (neutral, and +2) or a proton at each O, or a hydride beside each metal atom, relaxed, undid that and relaxed again, and kept any form that was over 0.04 eV lower with no O–O or metal–metal bond. A wider search can still find lower ones. A sputtered or ALD film isn't made so, and its structure may differ.", "known_errors": "At 34 sites r²SCAN's search was repeated with twice the effort and another seed. Of their 50 lowest barriers, 37 stayed within 0.05 eV. The rest moved by a median of 24%, and three several-fold, mostly as the defect began in another form. At the full cutoff and with opposite finite differences, 12 hops' r²SCAN prefactors moved by 0.08 of a decade (root mean square; 20%), but the harmonic approximation itself wasn't tested. Converged again in cells eight times as large, in r²SCAN at the lower cutoff, 61 barriers moved by 0.10 eV (root mean square; 12% of their mean), and most where the defect rearranges the film widely. Nine more had saddles whose filled level lay over r²SCAN's conduction edge or within 0.3 eV of it, and at least four of those ionised. Even with their electrons kept at the defect, the nine fell by 25% on average (17% in HSE06 at those structures), and two by over 75%. At the same structures, 31 r²SCAN barriers differed in VASP by 0.05 eV (root mean square; 6%). Against the RPA at the same structures, 36 barriers of defects with H were on average 12% lower in r²SCAN, and 7 to 8% in HSE06 and DD-PBE0, while HISS's scattered by 12%. For 24 of bare vacancies, the root mean square difference was 5% in HSE06 and DD-PBE0, 10% in r²SCAN and 14% in HISS. ", "lab_check": "We found no measurement of single hops in a film, or of H⁻'s, so only H⁺'s long-range diffusion was tested. For H⁺ in crystalline In₂O₃, HSE06's diffusivity at 450 °C was 6 times the measured one, within our bar of 30 times, but its activation energy was 44% (0.21 eV) too high, which misses our bar of 25%. In amorphous InGaZnO₄, HSE06's diffusivity (a geometric mean of eight cells) was off from four measured ones by a factor of 12 (from the logarithms' root mean square), within the bar of 30, being about 12 times too low at 100 °C and 19 times too high at 400. Its activation energy was 54% (0.44 eV) over the slope through those four, which misses the bar of 25%, and the other methods' were 46 to 68% over. The search was widened after the first comparison, in which HSE06 had a factor of 14 and 61%. The four are from one study, by way of a later paper's figure, of films rich in H whose ratio we took to be 1:1:1, and don't lie on one line: deuterium's slope up to 200 °C is 0.89 eV, and H's from 300 °C is 1.29. In crystalline ZnO, where we set no bar as measured slopes disagree, HSE06's diffusivity at 300 °C was about 85 times two measured ones, which traps may lower. Models of films' anneals and transistors' drift that were built on like calculations have missed their tests against measurements.", "cell": {"atoms": "In24 Ga24 Zn24 O96", "side_Å": 12.96, "film's_density_g/cm³": 5.84}, "site": "cell 4, site 162, an O that was chosen at random, apart from its cell's others", "charges": [{"charge": "+1", "start": {"hydrogen_is": "a hydroxyl", "hydrogen": [{"nearest_O_Å": 0.981, "next_O_Å": 1.8, "between_those_O_Å": 2.63, "nearest_O's_metals": "Ga at 2.02 Å (6 O), In at 2.23 Å (5 O), In at 2.48 Å (5 O)", "Bader_charge_e": 0.59}]}, "search": "18 relaxations at neighbouring places, 30 NEBs and 38 saddles", "hops": [{"hop": "the proton moves to another O", "saddles_on_the_way": 2, "at_the_highest": "H turns on its O", "H_moves_Å": [3.68], "film's_change": {"furthest_move": "In by 0.32 Å", "bonds_made": "1 Ga–O"}, "saddle": {"its_unstable_mode_moves_most": "H", "hydrogen": [{"nearest_O_Å": 0.961, "next_O_Å": 2.41, "between_those_O_Å": 3.34, "nearest_O's_metals": "Ga at 2.01 Å (6 O), In at 2.27 Å (5 O)", "Bader_charge_e": 0.54}], "atoms_within_3.5_Å_of_the_moving_H_xyz": "H 0.00 0.00 0.00; O -0.21 0.17 0.92; In -0.73 -1.46 -1.51; Ga 1.66 0.82 1.26; O 0.22 0.19 -2.39; O 2.44 0.11 -0.40; O 0.81 -2.32 -0.50; Ga -2.59 0.28 0.56; O -2.33 -1.38 -0.24; O 1.13 2.47 0.45; O -2.19 1.76 -0.45; Ga 2.50 -1.69 0.01; O 2.31 -1.12 1.81; In -0.61 -0.53 3.04; In -0.75 3.14 0.00; In 2.22 0.81 -2.31; O 0.99 0.98 3.08; O -2.47 0.14 2.39", "imaginary_wavenumber_cm⁻¹": 453}, "end": {"hydrogen_is": "a hydroxyl", "hydrogen": [{"nearest_O_Å": 0.987, "next_O_Å": 2.02, "between_those_O_Å": 2.99, "nearest_O's_metals": "Ga at 1.97 Å (5 O), In at 2.18 Å (5 O), In at 2.45 Å (6 O)", "Bader_charge_e": 0.61}]}, "end_over_the_start_eV": {"r²SCAN": 0.08, "HSE06": 0.17, "DD-PBE0": 0.2, "HISS": 0.34, "HSE06, relaxed": 0.17}, "barrier_eV": {"r²SCAN": 0.83, "HSE06": 0.82, "DD-PBE0": 0.82, "HISS": 0.82, "HSE06, relaxed": 0.82}, "barrier's_range_across_methods": {"eV": 0.01, "percent_of_their_mean": 1}, "repeats": [{"method": "Exact exchange with RPA correlation in our DFT code, on r²SCAN's orbitals, with a screening cutoff of 200 eV and at the same k-point and structures. The program warns of so coarse a mesh, but in one InGaZnO₄ cell a 2×2×2 one moved a level and two barriers by under 0.01 eV (about 1% of a barrier).", "barrier_eV": 0.82}], "zero-point_change_eV": -0.05, "other_saddles_that_slow_it": [{"over_r²SCAN's_highest_eV": {"r²SCAN": -0.2, "HSE06": -0.14, "DD-PBE0": -0.12, "HISS": -0.02}, "imaginary_wavenumber_cm⁻¹": 334, "zero-point_change_eV": -0.12, "prefactor_THz": {"100 °C": 120.0, "250 °C": 46.0, "400 °C": 28.0}}], "rates": {"100 °C": {"prefactor_THz": 97.0, "log10_of_the_rate_per_second": {"r²SCAN": 2.8, "HSE06": 2.9, "DD-PBE0": 2.9, "HISS": 2.8, "HSE06, relaxed": 2.9}, "range_in_decades": 0.1, "H's_rate_over_D's": 1.6}, "250 °C": {"prefactor_THz": 82.0, "log10_of_the_rate_per_second": {"r²SCAN": 6.0, "HSE06": 6.0, "DD-PBE0": 6.0, "HISS": 5.7, "HSE06, relaxed": 6.0}, "range_in_decades": 0.3, "H's_rate_over_D's": 1.4}, "400 °C": {"prefactor_THz": 79.0, "log10_of_the_rate_per_second": {"r²SCAN": 7.7, "HSE06": 7.7, "DD-PBE0": 7.6, "HISS": 7.3, "HSE06, relaxed": 7.7}, "range_in_decades": 0.4, "H's_rate_over_D's": 1.4}}, "notes": ["Its rates, and H's over D's (in r²SCAN), count the other saddle given too, while the barrier and the prefactor beside them are those of r²SCAN's highest alone. A height over it is from single points at both saddles, as the search left them, with spin tested only at a narrow gap. Relaxed HSE06 takes HSE06's."]}, {"hop": "the proton moves to another O", "saddles_on_the_way": 1, "H_moves_Å": [1.97], "film's_change": {"furthest_move": "In by 0.39 Å"}, "saddle": {"its_unstable_mode_moves_most": "H", "hydrogen": [{"nearest_O_Å": 1.202, "next_O_Å": 1.24, "between_those_O_Å": 2.36, "nearest_O's_metals": "Ga at 1.92 Å (4 O), In at 2.20 Å (5 O), In at 2.29 Å (6 O)", "Bader_charge_e": 0.59}], "atoms_within_3.5_Å_of_the_moving_H_xyz": "H 0.00 0.00 0.00; O -0.97 -0.29 -0.65; O 0.91 0.81 0.26; In 0.74 0.08 -1.98; Ga -1.56 1.43 -0.03; In 0.51 0.53 2.39; O -1.37 1.28 1.78; O 2.07 -1.33 -1.32; O 0.03 -3.02 0.17; In -1.96 -2.32 -0.23; O 0.86 -1.53 2.54; O -1.05 2.79 -1.12; Ga 2.69 1.73 0.52; Ga 1.76 -2.92 -0.50", "imaginary_wavenumber_cm⁻¹": 1048}, "end": {"hydrogen_is": "a hydroxyl", "hydrogen": [{"nearest_O_Å": 0.975, "next_O_Å": 2.25, "between_those_O_Å": 2.89, "nearest_O's_metals": "Ga at 1.97 Å (5 O), In at 2.29 Å (5 O), In at 2.46 Å (6 O)", "Bader_charge_e": 0.57}]}, "end_over_the_start_eV": {"r²SCAN": 0.36, "HSE06": 0.42, "DD-PBE0": 0.43, "HISS": 0.48, "HSE06, relaxed": 0.42}, "barrier_eV": {"r²SCAN": 0.88, "HSE06": 0.91, "DD-PBE0": 0.93, "HISS": 1.0, "HSE06, relaxed": 0.92}, "barrier's_range_across_methods": {"eV": 0.12, "percent_of_their_mean": 13}, "zero-point_change_eV": -0.14, "rates": {"100 °C": {"prefactor_THz": 1000.0, "log10_of_the_rate_per_second": {"r²SCAN": 3.2, "HSE06": 2.7, "DD-PBE0": 2.4, "HISS": 1.5, "HSE06, relaxed": 2.6}, "range_in_decades": 1.7, "H's_rate_over_D's": 5.4}, "250 °C": {"prefactor_THz": 250.0, "log10_of_the_rate_per_second": {"r²SCAN": 6.0, "HSE06": 5.6, "DD-PBE0": 5.4, "HISS": 4.8, "HSE06, relaxed": 5.6}, "range_in_decades": 1.2, "H's_rate_over_D's": 3.2}, "400 °C": {"prefactor_THz": 130.0, "log10_of_the_rate_per_second": {"r²SCAN": 7.5, "HSE06": 7.3, "DD-PBE0": 7.1, "HISS": 6.6, "HSE06, relaxed": 7.2}, "range_in_decades": 0.9, "H's_rate_over_D's": 2.4}}}, {"hop": "the proton moves to another O", "saddles_on_the_way": 1, "H_moves_Å": [1.82], "film's_change": {"furthest_move": "In by 0.29 Å"}, "saddle": {"its_unstable_mode_moves_most": "H", "hydrogen": [{"nearest_O_Å": 1.214, "next_O_Å": 1.35, "between_those_O_Å": 2.49, "nearest_O's_metals": "Ga at 2.04 Å (5 O), In at 2.19 Å (6 O), In at 2.20 Å (5 O)", "Bader_charge_e": 0.58}], "atoms_within_3.5_Å_of_the_moving_H_xyz": "H 0.00 0.00 0.00; O -0.12 -0.67 1.00; O 0.00 1.20 -0.63; In -0.62 1.41 1.48; O 2.54 0.53 0.08; In 1.99 -1.00 1.51; O 1.09 -0.69 -2.39; O -1.01 -2.33 -0.97; Ga -1.17 -2.42 0.96; Ga 0.76 -2.29 -1.59; Ga 1.66 2.32 -0.48; In -0.43 0.66 -2.80; O -2.32 0.34 -1.97; O 2.14 -2.26 -0.33; O -2.46 1.91 0.72; Ga 2.71 -0.05 -1.73; O 1.08 2.71 1.37; Ga -2.65 1.92 -1.10", "imaginary_wavenumber_cm⁻¹": 1315}, "end": {"hydrogen_is": "a hydroxyl", "hydrogen": [{"nearest_O_Å": 0.979, "next_O_Å": 1.98, "between_those_O_Å": 2.66, "nearest_O's_metals": "Ga at 2.13 Å (5 O), In at 2.22 Å (5 O), In at 2.26 Å (6 O)", "Bader_charge_e": 0.59}]}, "end_over_the_start_eV": {"r²SCAN": 0.53, "HSE06": 0.57, "DD-PBE0": 0.58, "HISS": 0.61, "HSE06, relaxed": 0.57}, "barrier_eV": {"r²SCAN": 1.15, "HSE06": 1.23, "DD-PBE0": 1.26, "HISS": 1.39, "HSE06, relaxed": 1.23}, "barrier's_range_across_methods": {"eV": 0.24, "percent_of_their_mean": 19}, "zero-point_change_eV": -0.14, "rates": {"100 °C": {"prefactor_THz": 1200.0, "log10_of_the_rate_per_second": {"r²SCAN": -0.4, "HSE06": -1.5, "DD-PBE0": -1.9, "HISS": -3.6, "HSE06, relaxed": -1.5}, "range_in_decades": 3.2, "H's_rate_over_D's": 8.3}, "250 °C": {"prefactor_THz": 190.0, "log10_of_the_rate_per_second": {"r²SCAN": 3.2, "HSE06": 2.4, "DD-PBE0": 2.1, "HISS": 0.9, "HSE06, relaxed": 2.4}, "range_in_decades": 2.3, "H's_rate_over_D's": 3.7}, "400 °C": {"prefactor_THz": 83.0, "log10_of_the_rate_per_second": {"r²SCAN": 5.3, "HSE06": 4.7, "DD-PBE0": 4.5, "HISS": 3.5, "HSE06, relaxed": 4.7}, "range_in_decades": 1.8, "H's_rate_over_D's": 2.7}}}]}, {"charge": "−1", "start": {"hydrogen_is": "H on metal", "hydrogen": [{"nearest_O_Å": 2.481, "its_metals": "In at 1.80 Å (4 O), In at 2.17 Å (5 O)", "Bader_charge_e": -0.44}]}, "search": "43 relaxations at neighbouring places, 30 NEBs and 30 saddles", "ionising": "It can give electrons to the conduction band, as it becomes a hydroxyl. In r²SCAN the lowest such way found has its top 1.52 eV over the start. That is only an upper bound, and has no rate, since the band lies well over its true edge at this k-point.", "hops": [{"hop": "H moves among the metals", "saddles_on_the_way": 2, "at_the_highest": "a rearrangement on the way", "H_moves_Å": [1.72], "film's_change": {"furthest_move": "O by 1.17 Å", "move_over_0.5_Å": "6 O, 3 Zn, 1 In and 2 Ga", "bonds_broken": "1 In–O, 1 Ga–O and 3 Zn–O", "bonds_made": "1 In–O, 2 Ga–O and 1 Zn–O"}, "saddle": {"its_unstable_mode_moves_most": "O", "hydrogen": [{"nearest_O_Å": 2.27, "its_metals": "In at 1.79 Å (5 O), Zn at 1.83 Å (4 O)", "Bader_charge_e": -0.39}], "moving_O's_metals": "Ga at 1.78 Å (4 O), Ga at 1.79 Å (4 O)", "atoms_within_3.5_Å_of_the_moving_O_xyz": "O 0.00 0.00 0.00; Ga -0.04 -1.72 -0.46; Ga -1.41 1.00 0.47; O 1.13 2.27 1.44; O 0.30 -1.78 -2.29; O 1.21 -2.61 0.62; O -2.94 0.32 -0.38; O -2.13 -1.24 1.80; H 2.36 -0.67 1.87; Zn -0.09 0.10 -3.09; In 0.92 -1.43 2.60; O -1.46 2.79 -0.04; O -1.76 1.62 2.21; O 2.53 1.90 -1.07; O -1.15 -3.17 -0.08", "imaginary_wavenumber_cm⁻¹": 87}, "end": {"hydrogen_is": "H on metal", "hydrogen": [{"nearest_O_Å": 2.479, "its_metals": "Zn at 1.74 Å (3 O), In at 1.86 Å (5 O)", "Bader_charge_e": -0.41}]}, "end_over_the_start_eV": {"r²SCAN": 0.58, "HSE06": 0.62, "DD-PBE0": 0.63, "HISS": 0.71, "HSE06, relaxed": 0.62}, "barrier_eV": {"r²SCAN": 0.88, "HSE06": 0.94, "DD-PBE0": 0.96, "HISS": 1.11, "HSE06, relaxed": 0.93}, "barrier's_range_across_methods": {"eV": 0.22, "percent_of_their_mean": 23}, "repeats": [{"method": "Exact exchange with RPA correlation in our DFT code, on r²SCAN's orbitals, with a screening cutoff of 200 eV and at the same k-point and structures. The program warns of so coarse a mesh, but in one InGaZnO₄ cell a 2×2×2 one moved a level and two barriers by under 0.01 eV (about 1% of a barrier).", "barrier_eV": 0.92}], "zero-point_change_eV": -0.03, "rates": {"100 °C": {"prefactor_THz": 26.0, "log10_of_the_rate_per_second": {"r²SCAN": 1.5, "HSE06": 0.8, "DD-PBE0": 0.5, "HISS": -1.5, "HSE06, relaxed": 0.9}, "range_in_decades": 3.0, "H's_rate_over_D's": 0.9}, "250 °C": {"prefactor_THz": 24.0, "log10_of_the_rate_per_second": {"r²SCAN": 4.9, "HSE06": 4.4, "DD-PBE0": 4.2, "HISS": 2.7, "HSE06, relaxed": 4.4}, "range_in_decades": 2.2, "H's_rate_over_D's": 0.9}, "400 °C": {"prefactor_THz": 23.0, "log10_of_the_rate_per_second": {"r²SCAN": 6.8, "HSE06": 6.4, "DD-PBE0": 6.2, "HISS": 5.1, "HSE06, relaxed": 6.4}, "range_in_decades": 1.7, "H's_rate_over_D's": 1.0}}}, {"hop": "from H on metal to a hydroxyl", "saddles_on_the_way": 2, "H_moves_Å": [2.59], "film's_change": {"furthest_move": "Zn by 1.39 Å", "move_over_0.5_Å": "1 Zn, 5 O, 1 In and 2 Ga", "bonds_broken": "1 In–O and 2 Zn–O", "bonds_made": "1 Ga–O and 2 Zn–O"}, "saddle": {"its_unstable_mode_moves_most": "H", "hydrogen": [{"nearest_O_Å": 1.485, "its_metals": "In at 1.81 Å (3 O), In at 2.20 Å (5 O)", "Bader_charge_e": -0.05}], "atoms_within_3.5_Å_of_the_moving_H_xyz": "H 0.00 0.00 0.00; O 0.98 0.31 -1.07; In -1.41 -0.28 1.11; In 0.14 2.18 -0.30; O -1.87 -1.77 -0.29; O 0.85 1.84 1.76; In 2.92 -0.15 -0.56; Zn -0.35 -2.97 -0.21; Zn 1.43 0.07 2.64; O -1.94 2.39 0.06; In 0.18 0.41 -3.08; O -0.42 -0.80 2.99; O 1.53 -2.71 -0.43; O -0.44 2.25 -2.34; O 2.89 -0.49 1.52", "imaginary_wavenumber_cm⁻¹": 581}, "end": {"hydrogen_is": "a hydroxyl", "hydrogen": [{"nearest_O_Å": 0.978, "next_O_Å": 1.99, "between_those_O_Å": 2.9, "nearest_O's_metals": "In at 2.14 Å (5 O), In at 2.28 Å (5 O), In at 2.31 Å (5 O)", "Bader_charge_e": 0.59}], "trapped_electrons": {"of_the_highest_filled_level": "In with 3 O has 19% (and gains 0.57 e), In with 5 O has 4% (and gains 0.13 e)", "closest_of_those_metals": "In–In at 3.04 Å, against 4.29 in the perfect film"}}, "end_over_the_start_eV": {"r²SCAN": 0.25, "HSE06": 0.36, "DD-PBE0": 0.49, "HISS": 0.87, "HSE06, relaxed": 0.29}, "barrier_eV": {"r²SCAN": 1.18, "HSE06": 1.22, "DD-PBE0": 1.27, "HISS": 1.5, "HSE06, relaxed": 1.23}, "barrier's_range_across_methods": {"eV": 0.33, "percent_of_their_mean": 26}, "zero-point_change_eV": -0.06, "rates": {"100 °C": {"prefactor_THz": 16.0, "log10_of_the_rate_per_second": {"r²SCAN": -2.7, "HSE06": -3.3, "DD-PBE0": -4.0, "HISS": -7.1, "HSE06, relaxed": -3.4}, "range_in_decades": 4.4, "H's_rate_over_D's": 1.7}, "250 °C": {"prefactor_THz": 9.3, "log10_of_the_rate_per_second": {"r²SCAN": 1.6, "HSE06": 1.2, "DD-PBE0": 0.7, "HISS": -1.5, "HSE06, relaxed": 1.1}, "range_in_decades": 3.2, "H's_rate_over_D's": 1.5}, "400 °C": {"prefactor_THz": 7.3, "log10_of_the_rate_per_second": {"r²SCAN": 4.1, "HSE06": 3.7, "DD-PBE0": 3.3, "HISS": 1.6, "HSE06, relaxed": 3.7}, "range_in_decades": 2.5, "H's_rate_over_D's": 1.4}}, "notes": ["At the end, in r²SCAN, HSE06 and HISS, the highest filled level lies over the conduction edge or within 0.3 eV of it, so in a larger cell the band may take its electrons."]}]}], "note_on_the_runs": "A run of rough relaxations has up to four, with the time of all and the steps of the longest.", "run_times": ["rough r²SCAN relaxations of a search, in our DFT code, 7 runs (169 atoms): 173 to 1,180 s each on 4 vCPUs (AMD EPYC, Intel Xeon).", "rough r²SCAN relaxations of a search, in our DFT code, 10 runs (169 atoms): 118 to 456 s each on 8 vCPUs (AMD EPYC).", "rough r²SCAN bands, with their saddles and descents, in our DFT code, 60 runs (169 atoms): 97 to 3,508 s each on 8 vCPUs (AMD EPYC, Intel Xeon).", "r²SCAN saddle search and single point, in our DFT code, 6 runs (169 atoms): 238 to 821 s each on 8 vCPUs (AMD EPYC, Intel Xeon).", "single points in HSE06, DD-PBE0, HISS, with the search for lower states, in our DFT code, 8 runs (169 atoms): 43 to 70 s each on one H200.", "HSE06 saddle search and single point, in our DFT code, 4 runs (169 atoms): 27 to 31 s each on one H200.", "r²SCAN relaxation and single point, in our DFT code, 5 runs (169 atoms): 213 to 516 s each on 8 vCPUs (AMD EPYC).", "HSE06 relaxation and single point, in our DFT code, 4 runs (169 atoms): 21 to 30 s each on one H200.", "the whole cell's rough r²SCAN force constants, by finite differences, in our DFT code, 5 runs (169 atoms): 177 to 253 s each on one H200.", "single point with r²SCAN, then the RPA, in our DFT code, 2 runs (169 atoms): 87 to 89 s each on one H200.", "single points in HSE06, DD-PBE0, HISS, with the search for lower states, in our DFT code, 2 runs (169 atoms): 43 to 47 s each on one H100.", "HSE06 saddle search and single point, in our DFT code (169 atoms): 42 s on one H100.", "HSE06 relaxation and single point, in our DFT code (169 atoms): 33 s on one H100.", "the whole cell's rough r²SCAN force constants, by finite differences, in our DFT code, 3 runs (169 atoms): 195 to 218 s each on one H100.", "single point with r²SCAN, then the RPA, in our DFT code, 2 runs (169 atoms): 99 to 105 s each on one H100.", "single points in r²SCAN, HSE06, DD-PBE0, HISS, with the search for lower states, in our DFT code, 2 runs (169 atoms): 45 to 58 s each on one H100."]}